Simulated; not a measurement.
{"material": "amorphous Hf₀.₉Mg₀.₁O₁.₆₃N₀.₁₈ on 4H-SiC", "family": "amorphous insulators on GaN and silicon carbide", "design": {"channel": "4H-SiC", "host": "Hf", "guest": "Mg", "share": 0.1, "nitrogen": 0.1}, "what": "one periodic stack of amorphous Hf₀.₉Mg₀.₁O₁.₆₃N₀.₁₈ and 4H-SiC(0001), with two interfaces", "formula": "Hf31Mg3C120H24N8O65Si120", "method": "Quenched from the melt with the learned potential PET-MAD, and partly relaxed in r²SCAN with the channel's inner planes held. The barriers use this stack's line-up, HSE06 edges for the channel, and dielectric-dependent PBE0 edges for the vibrating glass. The channel is two mirrored halves, whose backs are capped with hydrogen and face each other across a gap.", "check_against_measurements": {"summary": "Barriers for holes were compared with 18 photoemission values from three groups, mostly of simple oxides on GaN. A change of insulator within one group's values was 0.63 eV off, against 1.03 eV for predicting no change, but among the metal oxides alone it was hardly better than predicting no change. Barriers for electrons failed the same check (1.6 eV off, no better than no change), and oxynitrides, the interface's own dipole and the other properties are unchecked.", "properties": {"barrier for holes": {"bar": "missed, with an error in a change of 0.63 eV, where 0.5 was allowed and predicting no change gives 1.03", "least_change_taken_as_resolved": "0.65 eV"}}, "failed": {"barrier for electrons": "an error in a change of 1.63 eV, against a bar of 0.50 and 1.60 for predicting no change"}}, "known_limit": "Against 12 measured cases on GaN and SiC, ten of this method's conduction edges were within about 0.8 eV, as often high as low. MgO's was about 3 eV too low, and that of an oxide of Al and Ti 1.5 eV too high. So a change in the barrier for electrons between insulators was no better than predicting none.", "caveats": ["By our own rule, a cell is partly crystallised if its cations' strongest Bragg peak is over half a perfect crystal's. Glassy ones have 0.15 to 0.4 of it, and some lie between.", "The hybrid's gaps of these glasses can miss those of real films by about 2 eV either way. Silica's is 9.9 eV against a measured 8.9 (Afanas'ev and Stesmans, 2000), and MgO's barriers on GaN are 2.3 eV for holes and 0.1 for electrons, against a measured 1.2 and 2.8 (Supardan and colleagues, 2019)."], "against_photoemission": "This very pair wasn't compared. In the check's HfO₂ on 4H-SiC, the insulator's conduction edge over the channel's valence edge is 0.23 eV above one group's measured value, and the barrier for holes is 0.57 eV above one group's measured value. Nitrogen moves the valence edge, and this design may miss by another amount.", "quench_ps": 13.8, "partly_crystallised": false, "strongest_bragg_peak_of_the_cations": 0.408, "barriers_ev": {"electrons": 0.561, "holes": 1.761}, "r2scan_gap_at_one_k_point_ev": 2.87, "largest_force_left_ev_angstrom": 0.048, "structure_from_learned_potential": {"lattice_angstrom": [[9.228, 5.328, 0.0], [-9.228, 5.328, 0.0], [0.0, 0.0, 43.706]], "sites_fractional": [["Si", 0.0032, 0.5085, 0.6254], ["Si", 0.1654, 0.8392, 0.6253], ["Si", 0.0043, 0.0111, 0.6283], ["Si", 0.1735, 0.3447, 0.63], ["Si", 0.3339, 0.6748, 0.6263], ["Si", 0.336, 0.175, 0.6267], ["Si", 0.5019, 0.5111, 0.6269], ["Si", 0.6707, 0.8475, 0.6292], ["Si", 0.4959, 0.0056, 0.6279], ["Si", 0.6681, 0.3443, 0.6267], ["Si", 0.8335, 0.6761, 0.6269], ["Si", 0.8391, 0.178, 0.6269], ["C", 0.1687, 0.6734, 0.6115], ["C", 0.3338, 0.0073, 0.6121], ["C", 0.1699, 0.1761, 0.6135], ["C", 0.3352, 0.5082, 0.613], ["C", 0.5021, 0.8422, 0.6137], ["C", 0.5023, 0.3429, 0.6128], ["C", 0.6673, 0.6776, 0.6132], ["C", 0.8368, 0.0092, 0.6135], ["C", 0.6666, 0.1736, 0.6143], ["C", 0.8341, 0.5077, 0.6124], ["C", 0.9995, 0.8417, 0.613], ["C", 0.0056, 0.3411, 0.6129], ["Si", 0.1671, 0.6675, 0.5689], ["Si", 0.3336, 0.0012, 0.5692], ["Si", 0.1669, 0.1683, 0.57], ["Si", 0.3332, 0.5009, 0.5697], ["Si", 0.5006, 0.8349, 0.5698], ["Si", 0.5004, 0.335, 0.5694], ["Si", 0.6666, 0.669, 0.5698], ["Si", 0.834, 0.0013, 0.5699], ["Si", 0.6663, 0.1676, 0.5699], ["Si", 0.8331, 0.5011, 0.5692], ["Si", 0.9996, 0.8351, 0.5696], ["Si", 0.0015, 0.3342, 0.5697], ["C", 0.1667, 0.5, 0.5551], ["C", 0.3333, 0.8333, 0.5551], ["C", 0.1667, 1.0, 0.5551], ["C", 0.3333, 0.3333, 0.5551], ["C", 0.5, 0.6667, 0.5551], ["C", 0.5, 0.1667, 0.5551], ["C", 0.6667, 0.5, 0.5551], ["C", 0.8333, 0.8333, 0.5551], ["C", 0.6667, 1.0, 0.5551], ["C", 0.8333, 0.3333, 0.5551], ["C", 0.0, 0.6667, 0.5551], ["C", 0.0, 0.1667, 0.5551], ["Si", 0.1667, 0.5, 0.5118], ["Si", 0.3333, 0.8333, 0.5118], ["Si", 0.1667, 1.0, 0.5118], ["Si", 0.3333, 0.3333, 0.5118], ["Si", 0.5, 0.6667, 0.5118], ["Si", 0.5, 0.1667, 0.5118], ["Si", 0.6667, 0.5, 0.5118], ["Si", 0.8333, 0.8333, 0.5118], ["Si", 0.6667, 1.0, 0.5118], ["Si", 0.8333, 0.3333, 0.5118], ["Si", 0.0, 0.6667, 0.5118], ["Si", 0.0, 0.1667, 0.5118], ["C", 0.1667, 0.6667, 0.4974], ["C", 0.3333, 0.0, 0.4974], ["C", 0.1667, 0.1667, 0.4974], ["C", 0.3333, 0.5, 0.4974], ["C", 0.5, 0.8333, 0.4974], ["C", 0.5, 0.3333, 0.4974], ["C", 0.6667, 0.6667, 0.4974], ["C", 0.8333, 0.0, 0.4974], ["C", 0.6667, 0.1667, 0.4974], ["C", 0.8333, 0.5, 0.4974], ["C", 0.0, 0.8333, 0.4974], ["C", 0.0, 0.3333, 0.4974], ["Si", 0.1667, 0.6667, 0.4542], ["Si", 0.3333, 0.0, 0.4542], ["Si", 0.1667, 0.1667, 0.4542], ["Si", 0.3333, 0.5, 0.4542], ["Si", 0.5, 0.8333, 0.4542], ["Si", 0.5, 0.3333, 0.4542], ["Si", 0.6667, 0.6667, 0.4542], ["Si", 0.8333, 0.0, 0.4542], ["Si", 0.6667, 0.1667, 0.4542], ["Si", 0.8333, 0.5, 0.4542], ["Si", 0.0, 0.8333, 0.4542], ["Si", 0.0, 0.3333, 0.4542], ["C", 1.0, 0.5, 0.4399], ["C", 0.1667, 0.8333, 0.4399], ["C", 0.0, 0.0, 0.4399], ["C", 0.1667, 0.3333, 0.4399], ["C", 0.3333, 0.6667, 0.4399], ["C", 0.3333, 0.1667, 0.4399], ["C", 0.5, 0.5, 0.4399], ["C", 0.6667, 0.8333, 0.4399], ["C", 0.5, 1.0, 0.4399], ["C", 0.6667, 0.3333, 0.4399], ["C", 0.8333, 0.6667, 0.4399], ["C", 0.8333, 0.1667, 0.4399], ["Si", 1.0, 0.5, 0.3966], ["Si", 0.1667, 0.8333, 0.3966], ["Si", 0.0, 0.0, 0.3966], ["Si", 0.1667, 0.3333, 0.3966], ["Si", 0.3333, 0.6667, 0.3966], ["Si", 0.3333, 0.1667, 0.3966], ["Si", 0.5, 0.5, 0.3966], ["Si", 0.6667, 0.8333, 0.3966], ["Si", 0.5, 1.0, 0.3966], ["Si", 0.6667, 0.3333, 0.3966], ["Si", 0.8333, 0.6667, 0.3966], ["Si", 0.8333, 0.1667, 0.3966], ["C", 0.1667, 0.6667, 0.3821], ["C", 0.3333, 0.0, 0.3821], ["C", 0.1667, 0.1667, 0.3821], ["C", 0.3333, 0.5, 0.3821], ["C", 0.5, 0.8333, 0.3821], ["C", 0.5, 0.3333, 0.3821], ["C", 0.6667, 0.6667, 0.3821], ["C", 0.8333, 0.0, 0.3821], ["C", 0.6667, 0.1667, 0.3821], ["C", 0.8333, 0.5, 0.3821], ["C", 0.0, 0.8333, 0.3821], ["C", 0.0, 0.3333, 0.3821], ["H", 0.1667, 0.6667, 0.3577], ["H", 0.3333, 0.0, 0.3577], ["H", 0.1667, 0.1667, 0.3577], ["H", 0.3333, 0.5, 0.3577], ["H", 0.5, 0.8333, 0.3577], ["H", 0.5, 0.3333, 0.3577], ["H", 0.6667, 0.6667, 0.3577], ["H", 0.8333, 0.0, 0.3577], ["H", 0.6667, 0.1667, 0.3577], ["H", 0.8333, 0.5, 0.3577], ["H", 0.0, 0.8333, 0.3577], ["H", 0.0, 0.3333, 0.3577], ["Si", 0.9934, 0.4962, 0.9966], ["Si", 0.1608, 0.8298, 0.9999], ["Si", 0.9983, 0.9955, 0.002], ["Si", 0.164, 0.328, 0.9993], ["Si", 0.3288, 0.662, 0.999], ["Si", 0.3355, 0.1646, 0.0015], ["Si", 0.4967, 0.4941, 0.0004], ["Si", 0.6632, 0.8278, 0.0005], ["Si", 0.4925, 0.9934, 0.9982], ["Si", 0.6648, 0.3283, 0.0011], ["Si", 0.8302, 0.6626, 0.001], ["Si", 0.8299, 0.1571, 0.9981], ["C", 0.1617, 0.6623, 0.0128], ["C", 0.3295, 0.9954, 0.0144], ["C", 0.1661, 0.1633, 0.0147], ["C", 0.3305, 0.4962, 0.014], ["C", 0.4961, 0.8293, 0.0134], ["C", 0.4995, 0.3307, 0.0154], ["C", 0.6627, 0.6615, 0.0144], ["C", 0.831, 0.9952, 0.0148], ["C", 0.6636, 0.1592, 0.0129], ["C", 0.8313, 0.4963, 0.0143], ["C", 0.9966, 0.8292, 0.0151], ["C", 0.9957, 0.3293, 0.0123], ["Si", 0.1655, 0.6655, 0.0568], ["Si", 0.3328, 0.999, 0.0576], ["Si", 0.1667, 0.1664, 0.0578], ["Si", 0.3328, 0.4996, 0.0573], ["Si", 0.499, 0.8328, 0.0571], ["Si", 0.5, 0.3332, 0.0581], ["Si", 0.6657, 0.6656, 0.0577], ["Si", 0.833, 0.9997, 0.0578], ["Si", 0.6663, 0.165, 0.0569], ["Si", 0.8336, 0.4994, 0.0575], ["Si", 0.9997, 0.8327, 0.0581], ["Si", 0.999, 0.3329, 0.0565], ["C", 0.1667, 0.5, 0.0719], ["C", 0.3333, 0.8333, 0.0719], ["C", 0.1667, 1.0, 0.0719], ["C", 0.3333, 0.3333, 0.0719], ["C", 0.5, 0.6667, 0.0719], ["C", 0.5, 0.1667, 0.0719], ["C", 0.6667, 0.5, 0.0719], ["C", 0.8333, 0.8333, 0.0719], ["C", 0.6667, 1.0, 0.0719], ["C", 0.8333, 0.3333, 0.0719], ["C", 0.0, 0.6667, 0.0719], ["C", 0.0, 0.1667, 0.0719], ["Si", 0.1667, 0.5, 0.1152], ["Si", 0.3333, 0.8333, 0.1152], ["Si", 0.1667, 1.0, 0.1152], ["Si", 0.3333, 0.3333, 0.1152], ["Si", 0.5, 0.6667, 0.1152], ["Si", 0.5, 0.1667, 0.1152], ["Si", 0.6667, 0.5, 0.1152], ["Si", 0.8333, 0.8333, 0.1152], ["Si", 0.6667, 1.0, 0.1152], ["Si", 0.8333, 0.3333, 0.1152], ["Si", 0.0, 0.6667, 0.1152], ["Si", 0.0, 0.1667, 0.1152], ["C", 0.1667, 0.6667, 0.1296], ["C", 0.3333, 0.0, 0.1296], ["C", 0.1667, 0.1667, 0.1296], ["C", 0.3333, 0.5, 0.1296], ["C", 0.5, 0.8333, 0.1296], ["C", 0.5, 0.3333, 0.1296], ["C", 0.6667, 0.6667, 0.1296], ["C", 0.8333, 0.0, 0.1296], ["C", 0.6667, 0.1667, 0.1296], ["C", 0.8333, 0.5, 0.1296], ["C", 0.0, 0.8333, 0.1296], ["C", 0.0, 0.3333, 0.1296], ["Si", 0.1667, 0.6667, 0.1728], ["Si", 0.3333, 0.0, 0.1728], ["Si", 0.1667, 0.1667, 0.1728], ["Si", 0.3333, 0.5, 0.1728], ["Si", 0.5, 0.8333, 0.1728], ["Si", 0.5, 0.3333, 0.1728], ["Si", 0.6667, 0.6667, 0.1728], ["Si", 0.8333, 0.0, 0.1728], ["Si", 0.6667, 0.1667, 0.1728], ["Si", 0.8333, 0.5, 0.1728], ["Si", 0.0, 0.8333, 0.1728], ["Si", 0.0, 0.3333, 0.1728], ["C", 1.0, 0.5, 0.1871], ["C", 0.1667, 0.8333, 0.1871], ["C", 0.0, 0.0, 0.1871], ["C", 0.1667, 0.3333, 0.1871], ["C", 0.3333, 0.6667, 0.1871], ["C", 0.3333, 0.1667, 0.1871], ["C", 0.5, 0.5, 0.1871], ["C", 0.6667, 0.8333, 0.1871], ["C", 0.5, 1.0, 0.1871], ["C", 0.6667, 0.3333, 0.1871], ["C", 0.8333, 0.6667, 0.1871], ["C", 0.8333, 0.1667, 0.1871], ["Si", 1.0, 0.5, 0.2304], ["Si", 0.1667, 0.8333, 0.2304], ["Si", 0.0, 0.0, 0.2304], ["Si", 0.1667, 0.3333, 0.2304], ["Si", 0.3333, 0.6667, 0.2304], ["Si", 0.3333, 0.1667, 0.2304], ["Si", 0.5, 0.5, 0.2304], ["Si", 0.6667, 0.8333, 0.2304], ["Si", 0.5, 1.0, 0.2304], ["Si", 0.6667, 0.3333, 0.2304], ["Si", 0.8333, 0.6667, 0.2304], ["Si", 0.8333, 0.1667, 0.2304], ["C", 0.1667, 0.6667, 0.2449], ["C", 0.3333, 0.0, 0.2449], ["C", 0.1667, 0.1667, 0.2449], ["C", 0.3333, 0.5, 0.2449], ["C", 0.5, 0.8333, 0.2449], ["C", 0.5, 0.3333, 0.2449], ["C", 0.6667, 0.6667, 0.2449], ["C", 0.8333, 0.0, 0.2449], ["C", 0.6667, 0.1667, 0.2449], ["C", 0.8333, 0.5, 0.2449], ["C", 0.0, 0.8333, 0.2449], ["C", 0.0, 0.3333, 0.2449], ["H", 0.1667, 0.6667, 0.2693], ["H", 0.3333, 0.0, 0.2693], ["H", 0.1667, 0.1667, 0.2693], ["H", 0.3333, 0.5, 0.2693], ["H", 0.5, 0.8333, 0.2693], ["H", 0.5, 0.3333, 0.2693], ["H", 0.6667, 0.6667, 0.2693], ["H", 0.8333, 0.0, 0.2693], ["H", 0.6667, 0.1667, 0.2693], ["H", 0.8333, 0.5, 0.2693], ["H", 0.0, 0.8333, 0.2693], ["H", 0.0, 0.3333, 0.2693], ["O", 0.6484, 0.7077, 0.8512], ["Hf", 0.4853, 0.1719, 0.6966], ["Hf", 0.0505, 0.0895, 0.8143], ["Hf", 0.3498, 0.5416, 0.6973], ["O", 0.8472, 0.5353, 0.7167], ["Hf", 0.2368, 0.5204, 0.8104], ["O", 0.4904, 0.4808, 0.9621], ["O", 0.8842, 0.0742, 0.8447], ["O", 0.0994, 0.5085, 0.7771], ["O", 0.6755, 0.2053, 0.8425], ["O", 0.4936, 0.6235, 0.9102], ["O", 0.6894, 0.18, 0.7092], ["O", 0.2777, 0.1238, 0.7177], ["O", 0.8447, 0.1934, 0.6646], ["Hf", 0.9258, 0.6659, 0.9253], ["O", 0.7283, 0.4971, 0.9099], ["O", 0.6804, 0.8758, 0.6666], ["O", 0.0077, 0.4186, 0.724], ["O", 0.5493, 0.3592, 0.719], ["Hf", 0.3433, 0.1828, 0.8703], ["O", 0.6384, 0.9073, 0.7343], ["O", 0.3462, 0.1717, 0.9635], ["O", 0.3246, 0.6521, 0.9613], ["O", 0.4009, 0.7231, 0.7948], ["Hf", 0.1767, 0.1527, 0.9373], ["O", 0.366, 0.0514, 0.8414], ["Hf", 0.7525, 0.0283, 0.7], ["Hf", 0.45, 0.8415, 0.7551], ["O", 0.8339, 0.1382, 0.96], ["O", 0.2871, 0.8767, 0.778], ["O", 0.5509, 0.2118, 0.8976], ["O", 0.4385, 0.8863, 0.8977], ["Hf", 0.8571, 0.3731, 0.6922], ["O", 0.8902, 0.8224, 0.9084], ["O", 0.9777, 0.4909, 0.9589], ["O", 0.2779, 0.3764, 0.7312], ["Hf", 0.2908, 0.0489, 0.7589], ["Hf", 0.0229, 0.2466, 0.872], ["O", 0.8092, 0.2652, 0.7775], ["N", 0.1694, 0.7099, 0.8327], ["O", 0.3471, 0.1806, 0.6642], ["Hf", 0.4619, 0.4298, 0.7553], ["O", 0.8532, 0.9981, 0.7865], ["Hf", 0.6348, 0.2482, 0.7978], ["Hf", 0.3688, 0.8831, 0.821], ["O", 0.1657, 0.8329, 0.6619], ["N", 0.1966, 0.3598, 0.6697], ["Hf", 0.6746, 0.5463, 0.6948], ["O", 0.9291, 0.5679, 0.8695], ["Hf", 0.9861, 0.2871, 0.7597], ["Mg", 0.9708, 0.322, 0.9372], ["Mg", 0.8433, 0.8687, 0.8652], ["O", 0.5056, 0.5216, 0.6651], ["Hf", 0.3196, 0.4987, 0.9344], ["Hf", 0.0499, 0.6201, 0.7428], ["Hf", 0.3071, 0.9039, 0.9293], ["O", 0.6747, 0.831, 0.9633], ["Hf", 0.6312, 0.0776, 0.8815], ["N", 0.9264, 0.8288, 0.8241], ["Hf", 0.2916, 0.8244, 0.6934], ["O", 0.2495, 0.0362, 0.9079], ["O", 0.6639, 0.6315, 0.7797], ["O", 0.9587, 0.6829, 0.7759], ["O", 0.0025, 0.9965, 0.9635], ["O", 0.1331, 0.8045, 0.722], ["O", 0.1345, 0.7184, 0.9093], ["O", 0.3971, 0.4669, 0.7996], ["O", 0.8369, 0.6669, 0.9638], ["O", 0.348, 0.3165, 0.9123], ["O", 0.8175, 0.6716, 0.6639], ["Hf", 0.8644, 0.8152, 0.7798], ["O", 0.8333, 0.2549, 0.892], ["O", 0.0996, 0.0048, 0.7764], ["O", 0.6667, 0.3544, 0.6661], ["N", 0.1712, 0.1903, 0.853], ["O", 0.6546, 0.3245, 0.9639], ["O", 0.0034, 0.1337, 0.9119], ["O", 0.4173, 0.9909, 0.7256], ["O", 0.4657, 0.9813, 0.9611], ["O", 0.334, 0.6136, 0.8551], ["O", 0.3337, 0.6812, 0.6645], ["O", 0.9984, 0.5069, 0.6624], ["O", 0.1428, 0.4407, 0.9043], ["Hf", 0.1379, 0.5968, 0.8731], ["Hf", 0.5893, 0.5402, 0.8231], ["N", 0.7424, 0.4685, 0.8211], ["O", 0.5204, 0.3803, 0.8572], ["O", 0.109, 0.2805, 0.7938], ["O", 0.9583, 0.1405, 0.7216], ["Hf", 0.7226, 0.3908, 0.8674], ["Hf", 0.5149, 0.7496, 0.8771], ["Hf", 0.5468, 0.3592, 0.9331], ["O", 0.5472, 0.5966, 0.7213], ["O", 0.0145, 0.0307, 0.666], ["O", 0.1497, 0.8308, 0.9622], ["N", 0.3066, 0.6821, 0.725], ["Hf", 0.9594, 0.6543, 0.8224], ["O", 0.476, 0.0023, 0.6663], ["O", 0.0673, 0.4154, 0.844], ["O", 0.557, 0.027, 0.791], ["Hf", 0.8246, 0.9528, 0.9342], ["Mg", 0.7208, 0.0253, 0.8139], ["Hf", 0.1449, 0.1824, 0.6957], ["N", 0.1667, 0.3193, 0.9602], ["N", 0.4594, 0.2458, 0.7758], ["O", 0.5611, 0.9253, 0.8455], ["O", 0.7114, 0.9393, 0.8955]]}, "structure_after_r2scan": {"lattice_angstrom": [[9.228, 5.328, 0.0], [-9.228, 5.328, 0.0], [0.0, 0.0, 43.706]], "sites_fractional": [["Si", 0.0037, 0.5065, 0.6255], ["Si", 0.1665, 0.8373, 0.6256], ["Si", 0.0044, 0.0084, 0.628], ["Si", 0.1741, 0.3422, 0.6299], ["Si", 0.3352, 0.6725, 0.6263], ["Si", 0.3364, 0.1726, 0.6268], ["Si", 0.503, 0.509, 0.627], ["Si", 0.6716, 0.8454, 0.6288], ["Si", 0.4967, 0.0035, 0.6275], ["Si", 0.6689, 0.342, 0.6267], ["Si", 0.8343, 0.6739, 0.6271], ["Si", 0.8397, 0.1758, 0.6267], ["C", 0.1694, 0.6717, 0.6117], ["C", 0.3343, 0.0055, 0.6121], ["C", 0.1705, 0.1738, 0.6134], ["C", 0.3363, 0.5064, 0.613], ["C", 0.5025, 0.84, 0.6135], ["C", 0.5028, 0.3408, 0.613], ["C", 0.6684, 0.6758, 0.6132], ["C", 0.8375, 0.0076, 0.6132], ["C", 0.6674, 0.1718, 0.6142], ["C", 0.835, 0.5061, 0.6125], ["C", 0.0005, 0.8396, 0.6131], ["C", 0.006, 0.3396, 0.6128], ["Si", 0.1672, 0.6671, 0.569], ["Si", 0.3334, 0.0008, 0.5693], ["Si", 0.167, 0.168, 0.57], ["Si", 0.3334, 0.5006, 0.5697], ["Si", 0.5005, 0.8344, 0.5698], ["Si", 0.5005, 0.3347, 0.5695], ["Si", 0.6667, 0.6686, 0.5698], ["Si", 0.8342, 0.001, 0.5698], ["Si", 0.6664, 0.1673, 0.5699], ["Si", 0.8332, 0.5008, 0.5694], ["Si", 0.9997, 0.8345, 0.5697], ["Si", 0.0018, 0.334, 0.5697], ["C", 0.1667, 0.5, 0.5551], ["C", 0.3333, 0.8333, 0.5551], ["C", 0.1667, 1.0, 0.5551], ["C", 0.3333, 0.3333, 0.5551], ["C", 0.5, 0.6667, 0.5551], ["C", 0.5, 0.1667, 0.5551], ["C", 0.6667, 0.5, 0.5551], ["C", 0.8333, 0.8333, 0.5551], ["C", 0.6667, 1.0, 0.5551], ["C", 0.8333, 0.3333, 0.5551], ["C", 0.0, 0.6667, 0.5551], ["C", 0.0, 0.1667, 0.5551], ["Si", 0.1667, 0.5, 0.5118], ["Si", 0.3333, 0.8333, 0.5118], ["Si", 0.1667, 1.0, 0.5118], ["Si", 0.3333, 0.3333, 0.5118], ["Si", 0.5, 0.6667, 0.5118], ["Si", 0.5, 0.1667, 0.5118], ["Si", 0.6667, 0.5, 0.5118], ["Si", 0.8333, 0.8333, 0.5118], ["Si", 0.6667, 1.0, 0.5118], ["Si", 0.8333, 0.3333, 0.5118], ["Si", 0.0, 0.6667, 0.5118], ["Si", 0.0, 0.1667, 0.5118], ["C", 0.1667, 0.6667, 0.4974], ["C", 0.3333, 0.0, 0.4974], ["C", 0.1667, 0.1667, 0.4974], ["C", 0.3333, 0.5, 0.4974], ["C", 0.5, 0.8333, 0.4974], ["C", 0.5, 0.3333, 0.4974], ["C", 0.6667, 0.6667, 0.4974], ["C", 0.8333, 0.0, 0.4974], ["C", 0.6667, 0.1667, 0.4974], ["C", 0.8333, 0.5, 0.4974], ["C", 0.0, 0.8333, 0.4974], ["C", 0.0, 0.3333, 0.4974], ["Si", 0.1667, 0.6667, 0.4542], ["Si", 0.3333, 0.0, 0.4542], ["Si", 0.1667, 0.1667, 0.4542], ["Si", 0.3333, 0.5, 0.4542], ["Si", 0.5, 0.8333, 0.4542], ["Si", 0.5, 0.3333, 0.4542], ["Si", 0.6667, 0.6667, 0.4542], ["Si", 0.8333, 0.0, 0.4542], ["Si", 0.6667, 0.1667, 0.4542], ["Si", 0.8333, 0.5, 0.4542], ["Si", 0.0, 0.8333, 0.4542], ["Si", 0.0, 0.3333, 0.4542], ["C", 1.0, 0.5, 0.4399], ["C", 0.1667, 0.8333, 0.4399], ["C", 0.0, 0.0, 0.4399], ["C", 0.1667, 0.3333, 0.4399], ["C", 0.3333, 0.6667, 0.4399], ["C", 0.3333, 0.1667, 0.4399], ["C", 0.5, 0.5, 0.4399], ["C", 0.6667, 0.8333, 0.4399], ["C", 0.5, 1.0, 0.4399], ["C", 0.6667, 0.3333, 0.4399], ["C", 0.8333, 0.6667, 0.4399], ["C", 0.8333, 0.1667, 0.4399], ["Si", 1.0, 0.5, 0.3966], ["Si", 0.1667, 0.8333, 0.3966], ["Si", 0.0, 0.0, 0.3966], ["Si", 0.1667, 0.3333, 0.3966], ["Si", 0.3333, 0.6667, 0.3966], ["Si", 0.3333, 0.1667, 0.3966], ["Si", 0.5, 0.5, 0.3966], ["Si", 0.6667, 0.8333, 0.3966], ["Si", 0.5, 1.0, 0.3966], ["Si", 0.6667, 0.3333, 0.3966], ["Si", 0.8333, 0.6667, 0.3966], ["Si", 0.8333, 0.1667, 0.3966], ["C", 0.1667, 0.6667, 0.3821], ["C", 0.3333, 0.0, 0.3821], ["C", 0.1667, 0.1667, 0.3821], ["C", 0.3333, 0.5, 0.3821], ["C", 0.5, 0.8333, 0.3821], ["C", 0.5, 0.3333, 0.3821], ["C", 0.6667, 0.6667, 0.3821], ["C", 0.8333, 0.0, 0.3821], ["C", 0.6667, 0.1667, 0.3821], ["C", 0.8333, 0.5, 0.3821], ["C", 0.0, 0.8333, 0.3821], ["C", 0.0, 0.3333, 0.3821], ["H", 0.1667, 0.6667, 0.3577], ["H", 0.3333, 0.0, 0.3577], ["H", 0.1667, 0.1667, 0.3577], ["H", 0.3333, 0.5, 0.3577], ["H", 0.5, 0.8333, 0.3577], ["H", 0.5, 0.3333, 0.3577], ["H", 0.6667, 0.6667, 0.3577], ["H", 0.8333, 0.0, 0.3577], ["H", 0.6667, 0.1667, 0.3577], ["H", 0.8333, 0.5, 0.3577], ["H", 0.0, 0.8333, 0.3577], ["H", 0.0, 0.3333, 0.3577], ["Si", 0.9929, 0.4933, 0.9968], ["Si", 0.1603, 0.826, 0.9998], ["Si", 0.9982, 0.9922, 0.0021], ["Si", 0.1644, 0.3243, 0.999], ["Si", 0.3293, 0.6591, 0.9988], ["Si", 0.3351, 0.1615, 0.0018], ["Si", 0.4974, 0.4908, 0.0004], ["Si", 0.6635, 0.8255, 0.0004], ["Si", 0.492, 0.9903, 0.9983], ["Si", 0.6641, 0.3254, 0.0012], ["Si", 0.8296, 0.6598, 0.0012], ["Si", 0.8294, 0.1536, 0.9977], ["C", 0.1622, 0.6594, 0.0127], ["C", 0.3289, 0.9922, 0.0144], ["C", 0.1658, 0.1603, 0.0148], ["C", 0.331, 0.4938, 0.0137], ["C", 0.4962, 0.8267, 0.0133], ["C", 0.4994, 0.328, 0.0156], ["C", 0.6625, 0.6591, 0.0144], ["C", 0.831, 0.9926, 0.0147], ["C", 0.6634, 0.1567, 0.0127], ["C", 0.8309, 0.4936, 0.0144], ["C", 0.9966, 0.8263, 0.0152], ["C", 0.9957, 0.3267, 0.0119], ["Si", 0.1656, 0.665, 0.0568], ["Si", 0.3325, 0.9983, 0.0575], ["Si", 0.1666, 0.1658, 0.0578], ["Si", 0.3329, 0.4991, 0.0572], ["Si", 0.4991, 0.8322, 0.057], ["Si", 0.5, 0.3328, 0.0581], ["Si", 0.6656, 0.6652, 0.0576], ["Si", 0.8329, 0.9992, 0.0577], ["Si", 0.6661, 0.1644, 0.0568], ["Si", 0.8334, 0.4989, 0.0575], ["Si", 0.9997, 0.8322, 0.058], ["Si", 0.9989, 0.3324, 0.0564], ["C", 0.1667, 0.5, 0.0719], ["C", 0.3333, 0.8333, 0.0719], ["C", 0.1667, 1.0, 0.0719], ["C", 0.3333, 0.3333, 0.0719], ["C", 0.5, 0.6667, 0.0719], ["C", 0.5, 0.1667, 0.0719], ["C", 0.6667, 0.5, 0.0719], ["C", 0.8333, 0.8333, 0.0719], ["C", 0.6667, 1.0, 0.0719], ["C", 0.8333, 0.3333, 0.0719], ["C", 0.0, 0.6667, 0.0719], ["C", 0.0, 0.1667, 0.0719], ["Si", 0.1667, 0.5, 0.1152], ["Si", 0.3333, 0.8333, 0.1152], ["Si", 0.1667, 1.0, 0.1152], ["Si", 0.3333, 0.3333, 0.1152], ["Si", 0.5, 0.6667, 0.1152], ["Si", 0.5, 0.1667, 0.1152], ["Si", 0.6667, 0.5, 0.1152], ["Si", 0.8333, 0.8333, 0.1152], ["Si", 0.6667, 1.0, 0.1152], ["Si", 0.8333, 0.3333, 0.1152], ["Si", 0.0, 0.6667, 0.1152], ["Si", 0.0, 0.1667, 0.1152], ["C", 0.1667, 0.6667, 0.1296], ["C", 0.3333, 0.0, 0.1296], ["C", 0.1667, 0.1667, 0.1296], ["C", 0.3333, 0.5, 0.1296], ["C", 0.5, 0.8333, 0.1296], ["C", 0.5, 0.3333, 0.1296], ["C", 0.6667, 0.6667, 0.1296], ["C", 0.8333, 0.0, 0.1296], ["C", 0.6667, 0.1667, 0.1296], ["C", 0.8333, 0.5, 0.1296], ["C", 0.0, 0.8333, 0.1296], ["C", 0.0, 0.3333, 0.1296], ["Si", 0.1667, 0.6667, 0.1728], ["Si", 0.3333, 0.0, 0.1728], ["Si", 0.1667, 0.1667, 0.1728], ["Si", 0.3333, 0.5, 0.1728], ["Si", 0.5, 0.8333, 0.1728], ["Si", 0.5, 0.3333, 0.1728], ["Si", 0.6667, 0.6667, 0.1728], ["Si", 0.8333, 0.0, 0.1728], ["Si", 0.6667, 0.1667, 0.1728], ["Si", 0.8333, 0.5, 0.1728], ["Si", 0.0, 0.8333, 0.1728], ["Si", 0.0, 0.3333, 0.1728], ["C", 1.0, 0.5, 0.1871], ["C", 0.1667, 0.8333, 0.1871], ["C", 0.0, 0.0, 0.1871], ["C", 0.1667, 0.3333, 0.1871], ["C", 0.3333, 0.6667, 0.1871], ["C", 0.3333, 0.1667, 0.1871], ["C", 0.5, 0.5, 0.1871], ["C", 0.6667, 0.8333, 0.1871], ["C", 0.5, 1.0, 0.1871], ["C", 0.6667, 0.3333, 0.1871], ["C", 0.8333, 0.6667, 0.1871], ["C", 0.8333, 0.1667, 0.1871], ["Si", 1.0, 0.5, 0.2304], ["Si", 0.1667, 0.8333, 0.2304], ["Si", 0.0, 0.0, 0.2304], ["Si", 0.1667, 0.3333, 0.2304], ["Si", 0.3333, 0.6667, 0.2304], ["Si", 0.3333, 0.1667, 0.2304], ["Si", 0.5, 0.5, 0.2304], ["Si", 0.6667, 0.8333, 0.2304], ["Si", 0.5, 1.0, 0.2304], ["Si", 0.6667, 0.3333, 0.2304], ["Si", 0.8333, 0.6667, 0.2304], ["Si", 0.8333, 0.1667, 0.2304], ["C", 0.1667, 0.6667, 0.2449], ["C", 0.3333, 0.0, 0.2449], ["C", 0.1667, 0.1667, 0.2449], ["C", 0.3333, 0.5, 0.2449], ["C", 0.5, 0.8333, 0.2449], ["C", 0.5, 0.3333, 0.2449], ["C", 0.6667, 0.6667, 0.2449], ["C", 0.8333, 0.0, 0.2449], ["C", 0.6667, 0.1667, 0.2449], ["C", 0.8333, 0.5, 0.2449], ["C", 0.0, 0.8333, 0.2449], ["C", 0.0, 0.3333, 0.2449], ["H", 0.1667, 0.6667, 0.2693], ["H", 0.3333, 0.0, 0.2693], ["H", 0.1667, 0.1667, 0.2693], ["H", 0.3333, 0.5, 0.2693], ["H", 0.5, 0.8333, 0.2693], ["H", 0.5, 0.3333, 0.2693], ["H", 0.6667, 0.6667, 0.2693], ["H", 0.8333, 0.0, 0.2693], ["H", 0.6667, 0.1667, 0.2693], ["H", 0.8333, 0.5, 0.2693], ["H", 0.0, 0.8333, 0.2693], ["H", 0.0, 0.3333, 0.2693], ["O", 0.6537, 0.6866, 0.8512], ["Hf", 0.488, 0.1646, 0.6967], ["Hf", 0.0514, 0.07, 0.8137], ["Hf", 0.3501, 0.5324, 0.6974], ["O", 0.8517, 0.5315, 0.7164], ["Hf", 0.2418, 0.5054, 0.8106], ["O", 0.4904, 0.4731, 0.9622], ["O", 0.8868, 0.0553, 0.8442], ["O", 0.1084, 0.4953, 0.7766], ["O", 0.67, 0.1824, 0.8413], ["O", 0.4999, 0.6061, 0.9104], ["O", 0.6924, 0.1731, 0.709], ["O", 0.2843, 0.1174, 0.718], ["O", 0.8466, 0.19, 0.6644], ["Hf", 0.9303, 0.6499, 0.9276], ["O", 0.737, 0.4836, 0.9096], ["O", 0.6814, 0.872, 0.6662], ["O", 0.0117, 0.4109, 0.7231], ["O", 0.5555, 0.3517, 0.7193], ["Hf", 0.3446, 0.1642, 0.8706], ["O", 0.6422, 0.8975, 0.7329], ["O", 0.3461, 0.1673, 0.964], ["O", 0.3253, 0.6474, 0.9609], ["O", 0.4084, 0.7073, 0.794], ["Hf", 0.1793, 0.1418, 0.9371], ["O", 0.3638, 0.0248, 0.8436], ["Hf", 0.7591, 0.0245, 0.6994], ["Hf", 0.4566, 0.8293, 0.755], ["O", 0.8353, 0.1335, 0.96], ["O", 0.2923, 0.8612, 0.7781], ["O", 0.5521, 0.1964, 0.8981], ["O", 0.4375, 0.8644, 0.8977], ["Hf", 0.859, 0.3689, 0.6921], ["O", 0.8951, 0.8091, 0.9091], ["O", 0.977, 0.4887, 0.9587], ["O", 0.2773, 0.365, 0.731], ["Hf", 0.2898, 0.029, 0.758], ["Hf", 0.0234, 0.2268, 0.8715], ["O", 0.8179, 0.2473, 0.7768], ["N", 0.1762, 0.6862, 0.8318], ["O", 0.3458, 0.1767, 0.6645], ["Hf", 0.4633, 0.4137, 0.7554], ["O", 0.8495, 0.9664, 0.7875], ["Hf", 0.6415, 0.2317, 0.7965], ["Hf", 0.3716, 0.8643, 0.8209], ["O", 0.1685, 0.8314, 0.6623], ["N", 0.1984, 0.353, 0.6696], ["Hf", 0.6767, 0.5402, 0.6948], ["O", 0.937, 0.544, 0.8682], ["Hf", 0.9981, 0.2798, 0.7585], ["Mg", 0.9797, 0.3142, 0.9383], ["Mg", 0.8514, 0.8467, 0.865], ["O", 0.5073, 0.5171, 0.6652], ["Hf", 0.3239, 0.4912, 0.9351], ["Hf", 0.0634, 0.613, 0.7422], ["Hf", 0.3079, 0.8864, 0.9294], ["O", 0.6749, 0.8264, 0.9632], ["Hf", 0.6256, 0.0567, 0.8807], ["N", 0.9314, 0.8033, 0.8244], ["Hf", 0.295, 0.8193, 0.693], ["O", 0.2526, 0.0225, 0.9088], ["O", 0.6663, 0.6045, 0.7794], ["O", 0.9646, 0.6619, 0.776], ["O", 0.0045, 0.9906, 0.9638], ["O", 0.1396, 0.8022, 0.723], ["O", 0.1355, 0.7019, 0.9094], ["O", 0.3993, 0.4486, 0.7998], ["O", 0.8339, 0.6611, 0.964], ["O", 0.3479, 0.3042, 0.912], ["O", 0.8185, 0.6679, 0.6641], ["Hf", 0.8669, 0.7904, 0.7803], ["O", 0.8289, 0.2389, 0.8893], ["O", 0.0992, 0.9831, 0.7761], ["O", 0.6676, 0.3503, 0.6661], ["N", 0.1687, 0.166, 0.8533], ["O", 0.6548, 0.322, 0.964], ["O", 0.0034, 0.1233, 0.9124], ["O", 0.4224, 0.9815, 0.7253], ["O", 0.4641, 0.9747, 0.9612], ["O", 0.3418, 0.5964, 0.8552], ["O", 0.3359, 0.6755, 0.6645], ["O", 0.9994, 0.5034, 0.6626], ["O", 0.1457, 0.4271, 0.9044], ["Hf", 0.1449, 0.5806, 0.8734], ["Hf", 0.5909, 0.5173, 0.8234], ["N", 0.7453, 0.4469, 0.8212], ["O", 0.522, 0.3594, 0.8571], ["O", 0.1095, 0.2606, 0.7935], ["O", 0.9638, 0.1315, 0.7213], ["Hf", 0.7298, 0.37, 0.8674], ["Hf", 0.5229, 0.7312, 0.877], ["Hf", 0.5497, 0.3522, 0.9322], ["O", 0.5453, 0.5845, 0.7219], ["O", 0.0139, 0.0255, 0.6657], ["O", 0.1476, 0.8214, 0.9619], ["N", 0.3026, 0.672, 0.725], ["Hf", 0.9645, 0.6304, 0.8221], ["O", 0.4773, 0.9992, 0.6658], ["O", 0.0751, 0.398, 0.8441], ["O", 0.5612, 0.0096, 0.7905], ["Hf", 0.8273, 0.9386, 0.9339], ["Mg", 0.7227, 0.005, 0.8136], ["Hf", 0.1522, 0.1751, 0.6947], ["N", 0.1682, 0.3121, 0.9599], ["N", 0.4607, 0.2267, 0.7757], ["O", 0.5621, 0.9038, 0.8451], ["O", 0.713, 0.925, 0.8954]]}, "definitions": "The barrier for holes is the channel's valence edge less the insulator's, and that for electrons is the insulator's conduction edge less the channel's. By our own rule, the glass's valence edge passes over one filled level for every 20 anions, which in oxides usually puts it 0.2 to 0.7 eV under the highest, and with nitrogen can put it further. Its conduction edge passes over up to as many empty levels that are spread over fewer than ten atoms.", "run_times": ["r²SCAN and HSE06 on the channel's crystal (8 atoms): 8 s on 16 vCPUs (Intel Xeon).", "melt, quench and vibrations of the glass with PET-MAD, 6 runs (104 atoms): 2,683 to 4,597 s each on 4 vCPUs (AMD EPYC).", "r²SCAN relaxation of the glass in the DFT code, 6 runs (104 atoms): 285 to 1,896 s each on 16 vCPUs (Intel Xeon).", "levels of the glass in the DFT code, once with HSE06 and twice with dielectric-dependent PBE0, 6 runs (104 atoms): 720 to 945 s each on 16 vCPUs (Intel Xeon).", "melt and quench of the insulator on the channel with PET-MAD, 10 runs (275 atoms): 876 to 2,430 s each on 16 vCPUs (AMD EPYC, Intel Xeon).", "r²SCAN relaxation of the stack in the DFT code, 10 runs (371 atoms): 260 to 556 s each on 16 vCPUs (Intel Xeon)."]}